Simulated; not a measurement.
{"formula": "Ca2Pd4Ga3Al", "space_group": "P-4m2", "property": "orbital make-up of the electronic states", "method": {"name": "r²SCAN, with Löwdin's projections of the states", "program": "our DFT code", "known_error": "In our tests on 61 crystals, our DFT code and VASP agreed within 0.05 eV on a centre and 1 point on a share nine times in ten, but another choice of orbitals often changes a share by 10 to 60% of itself, and typically moves a centre by 0.1 eV, or by 0.3 for an early metal's d and 0.7 for a metal's p."}, "notes": ["Our DFT code projects the states on free atoms' orbitals, made orthogonal by Löwdin's method, and our own script averages over energy, so counts and shares are approximate.", "A shell's centre is the mean energy of the middle 80% of its filled states, over all its element's atoms, and its marks are the means around their 10% and 90% points. Its count includes its share of the bonds, so a formally empty shell has one too.", "Energies are from the Fermi level, and states are counted down to −12 eV, or −17 for Ga 4s, Ga 4p and Al 3p. A shell may have gaps between its marks, so its centre is a mean and needn't be a level. Weight in a distant band can pull a mark far out, and the centre too.", "Densities of states are of both spins, and are converged to about 5%, except beside narrow peaks and in dips. Those at the Fermi level are averaged over about 0.1 eV, so beside a steep edge they take in its tail.", "The rest of the states lies in shells that aren't named, such as most elements' outer s, or in no orbital, as between the atoms. Most metals' empty p shells aren't projected on, so their neighbours' counts and shares take in part of that weight.", "The empty d shell of Ca is projected on for the shares, and not for the counts.", "The d shell of Ca is wide enough to take in part of the neighbours' states, so its weight at the Fermi level can be too high."], "values": {"filled_shells": {"Pd 4d": {"electrons_per_atom": 9.3, "centre_eV": -3.63, "lower_mark_eV": -5.0, "upper_mark_eV": -2.4}, "Ga 4s": {"electrons_per_atom": 1.3, "centre_eV": -6.61, "lower_mark_eV": -8.5, "upper_mark_eV": -1.5}, "Ga 4p": {"electrons_per_atom": 2.3, "centre_eV": -2.92, "lower_mark_eV": -5.6, "upper_mark_eV": -0.4}, "Al 3p": {"electrons_per_atom": 2.2, "centre_eV": -3.26, "lower_mark_eV": -7.5, "upper_mark_eV": -0.4}}, "states_at_the_fermi_level_per_eV_per_atom": 0.49, "mean_states_per_eV_per_atom_in_ranges_from_the_fermi_level": {"−1.5 to 0 eV": 0.36, "−0.3 to 0 eV": 0.44, "0 to 0.3 eV": 0.52, "0 to 1.5 eV": 0.46}, "shares_at_the_fermi_level_percent": {"Ga 4p": 37, "Pd 4d": 19, "Ca 3d": 17, "Al 3p": 13, "Ga 4s": 4, "the rest": 10}, "states_at_the_fermi_level_per_eV_per_atom_of_its_element": {"Ca 3d": 0.43, "Pd 4d": 0.24, "Ga 4s": 0.069, "Ga 4p": 0.6, "Al 3p": 0.62}}, "structure": {"cell": {"a": 4.137, "c": 10.881}, "sites": [["Ca", "2g", 0, 0.5, 0.2508], ["Pd", "1a", 0, 0, 0], ["Pd", "1b", 0.5, 0.5, 0], ["Pd", "2g", 0, 0.5, 0.6365], ["Ga", "1c", 0.5, 0.5, 0.5], ["Ga", "2g", 0, 0.5, 0.8683], ["Al", "1d", 0, 0, 0.5]], "relaxed_in": "r²SCAN", "starting_structure": "a calculated one from the Alexandria database"}, "ground_state": {"method": "r²SCAN", "program": "our DFT code", "energy_above_hull_meV_per_atom": 25, "magnetic_order": "none"}, "notes_on_the_results": {"notes": ["Within 1.5 eV of the Fermi level the density of states, per eV and atom and averaged over about 0.1 eV, is highest (0.53) at +0.25 eV. Within 1.5 eV of the Fermi level it is lowest (0.31) at −1.35 eV."]}, "run_times": {"this_property": ["Our DFT code, r²SCAN single point with density of states, 2 runs (10 atoms, 324 k-points, 1,536-point k-mesh for the density of states): 26 to 33 s each on 16 vCPUs (AMD EPYC).", "Of these, the runs added for the analysis of the shells (methods run: r²SCAN) used 6.9 vCPU-minutes.", "Of these, the runs added for the analysis of the Fermi level (methods run: r²SCAN) used 8.8 vCPU-minutes.", "A calculation may also rest on runs that weren't added for it."]}}